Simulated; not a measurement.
{"formula": "Rb2UO2Cl4·2H2O", "space_group": "P-1", "property": "refractive index and optical absorption", "method": {"name": "r²SCAN by independent particles, moved to HSE06's gap, without excitons, local fields, phonons or spin–orbit coupling", "program": "dft", "known_error": "In our tests on 54 crystals with direct gaps over 1.2 eV, it missed the refractive index measured below the gap by 3% on average, while Abbe numbers were about a quarter too high, and absorption near the edge was often only half the measured."}, "notes": ["The onsets share the error of HSE06's gap.", "The remaining notes are on the crystal's structure and ground state.", "Where empty 5f levels set the gap, that in r²SCAN can be far narrower than a hybrid functional's, and we haven't tested it against measurement.", "With spin–orbit coupling a gap in r²SCAN is usually too narrow, so it needn't be nearer the real one than the gap without."], "caution": "Some of these results are doubtful; see the notes after them.", "values": {"refractive_index_at_long_wavelengths": 1.63, "electronic_permittivity": 2.66, "refractive_index_at_589_nm": 1.66, "refractive_index_at_589_nm_by_polarisation": {"along a": 1.64, "at 49° from b": 1.65, "at 36° from c": 1.67}, "birefringence_at_long_wavelengths": 0.018, "birefringence_at_589_nm": 0.029, "abbe_number": 34, "onset_of_direct_absorption_at_1_per_μm_eV": 4.52, "onset_above_band_gap_eV": 0.25, "onset_of_direct_absorption_at_10_per_μm_eV": 4.69, "direct_absorption_at_589_nm_per_μm": 0, "efficiency_of_an_ideal_solar_cell_0.5_μm_thick_by_direct_absorption_percent": 0.0}, "structure": {"cell": {"a": 6.834, "b": 6.916, "c": 7.444, "alpha": 91.94, "beta": 100.98, "gamma": 118.91}, "sites": [["Rb", "2i", 0.4301, 0.7588, 0.2571], ["U", "1a", 0, 0, 0], ["O", "2i", 0.2497, 0.9836, 0.9882], ["O", "2i", 0.2502, 0.7701, 0.5767], ["H", "2i", 0.1017, 0.7586, 0.5691], ["H", "2i", 0.2536, 0.6684, 0.6615], ["Cl", "2i", 0.1692, 0.3831, 0.8588], ["Cl", "2i", 0.2074, 0.2236, 0.3431]], "relaxed_in": "r²SCAN", "starting_structure": "a measured one from the Crystallography Open Database"}, "ground_state": {"method": "r²SCAN", "program": "dft", "energy_above_hull_meV_per_atom": 0, "magnetic_order": "none"}, "notes_on_the_results": {"notes": ["Every transition is moved up by 1.67 eV, which makes the least direct gap 4.28 eV, as in HSE06. That is also its band gap, to within 0.02 eV.", "The transition across r²SCAN's least direct gap, at Γ, is forbidden or nearly so: its Kane energy 2|p|²/m is under 0.01 eV. No transition at that point up to 3.0 eV higher has a mean Kane energy of 1 eV.", "Some polarisation reaches 1 per μm at 4.48 eV, and at 5.54 eV all of them do, a spread of 1.06 eV. The first polarisation lies at 48° from b and the last at 18° from a, 82° apart.", "Up to 11 eV, the mean ε₂, smoothed, has 5 peaks, of which the lowest in energy and the most prominent are 2.6 at 4.8 eV, 1.4 at 6.1 eV, 1.6 at 8.6 eV and 2.6 at 9.4 eV.", "With an empty 5f shell, the real absorption can begin far under HSE06's gap. UO₃'s begins about 1 eV under it (Wei et al., Chem. Sci. 16, 6744, 2025), and uranyl salts absorb from 2.5 eV (Skrodzki et al., Sci. Rep. 8, 11629, 2018), though our HSE06 gives UO₂F₂ a gap of 5.0 eV. If p, d or f levels of uranium form a band edge, spin–orbit coupling mixes them, which can brighten a weak or forbidden transition, though not one that parity forbids, and can shrink the spread between polarisations. r²SCAN misplaces the f levels of uranium, so the transitions from or to them are unreliable.", "Spin–orbit coupling, which is left out, narrows the least direct gap by 0.30 eV, and may move the onsets by as much.", "A uranyl group also absorbs light from about 2.5 eV (Skrodzki et al., 2018, Sci. Rep. 8, 11629), by an excitation within the group, which a band gap leaves out."]}, "run_times": {"this_property": ["HSE06 single point with band energies (15 atoms, 48 k-points, bands at 5 k-points): 2.6 min on 16 vCPUs (AMD EPYC).", "r²SCAN single point with independent-particle optics, 2 runs (15 atoms, 60 k-points): 24 s (1 k-point for the optics, 40 empty bands) and 4.6 min (70 empty bands) on 4 vCPUs (AMD EPYC).", "Together these used 62 vCPU-minutes."]}}